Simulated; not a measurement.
{"formula": "AgZn3(CO3)4", "space_group": "C2", "property": "electronic permittivity and Born charges", "method": {"name": "HSE06 perturbation theory, with the ions held, on the structure from r²SCAN, in its magnetic order", "program": "dft", "known_error": "In our tests of HSE06 on 15 magnetic insulators, beside four in which it gave no value or didn't finish, the electronic permittivity was typically 6% from the measured one, and no crystal's mean error was much over 10%, except in two compounds of Eu, whose values were 20 and 51% too high, but no tested crystal had a moment on a 4d or 5d metal."}, "notes": ["The indices and the reflectance, at normal incidence, hold well below the gap and above the vibrations, and the polarisability is by Clausius and Mossotti's relation. A single permittivity is a mean over directions, and the single index and the reflectance follow from the mean electronic permittivity. The principal indices are listed lowest first, and the birefringence is their spread.", "Tensors have x along a and y in the plane of a and b, and a Born tensor is that of the atom at its site's listed position, with a row for each direction of the field. An element's sites are numbered in the structure's order.", "The structure's stability wasn't tested in HSE06.", "The remaining notes are on the crystal's structure and ground state.", "r²SCAN can choose the wrong magnetic order, or give one to a crystal that really has none."], "caution": "Some of these results are doubtful; see the notes after them.", "structure": {"cell": {"a": 7.544, "b": 9.538, "c": 6.074, "beta": 111.56}, "sites": [["Ag", "2a", 0, 0, 0], ["Zn", "2a", 0, 0.4287, 0], ["Zn", "4c", 0.2295, 0.737, 0.5351], ["C", "2b", 0, 0.0052, 0.5], ["C", "2b", 0, 0.4671, 0.5], ["C", "4c", 0.2295, 0.6998, 0.0417], ["O", "2b", 0, 0.6017, 0.5], ["O", "2b", 0, 0.8721, 0.5], ["O", "4c", 0.0673, 0.3997, 0.3649], ["O", "4c", 0.0803, 0.0729, 0.3785], ["O", "4c", 0.1774, 0.766, 0.1881], ["O", "4c", 0.2035, 0.265, 0.0952], ["O", "4c", 0.2189, 0.5636, 0.0276]], "relaxed_in": "r²SCAN", "starting_structure": "a calculated one from the Alexandria database"}, "values": {"electronic_permittivity": 4.21, "refractive_index": 2.05, "principal_refractive_indices": [1.864, 1.871, 2.375], "birefringence": 0.51, "reflectance_below_the_gap": 0.119, "electronic_polarisability_Å3_per_formula_unit": 25.1, "electronic_permittivity_tensor": [[4.86, 0, -1.03], [0, 3.48, 0], [-1.03, 0, 4.28]], "born_charges_e": [{"site": "Ag", "mean": 2.83, "tensor": [[3.48, 0, -0.67], [0, 1.66, 0], [-0.69, 0, 3.35]]}, {"site": "Zn1", "mean": 2.74, "tensor": [[3.21, 0, -0.05], [0, 2.53, 0], [-0.22, 0, 2.48]]}, {"site": "Zn2", "mean": 2.56, "tensor": [[2.5, 0.06, -0.28], [0.04, 2.59, 0.05], [0.05, -0.22, 2.6]]}, {"site": "C1", "mean": 3.09, "tensor": [[2.74, 0, -1.79], [0, 3.63, 0], [-3.62, 0, 2.89]]}, {"site": "C2", "mean": 2.44, "tensor": [[1.97, 0, -1.45], [0, 3.47, 0], [-1.55, 0, 1.89]]}, {"site": "C3", "mean": 2.18, "tensor": [[1.33, -1.89, -1.19], [0.18, 3.23, 0.08], [-1.38, 0.62, 1.97]]}, {"site": "O1", "mean": -1.73, "tensor": [[-1.45, 0, -0.06], [0, -2.89, 0], [0.1, 0, -0.85]]}, {"site": "O2", "mean": -1.84, "tensor": [[-1.44, 0, 0.12], [0, -2.98, 0], [0.47, 0, -1.1]]}, {"site": "O3", "mean": -1.66, "tensor": [[-1.6, 0.6, 0.87], [0.67, -1.58, -0.37], [0.77, -0.46, -1.79]]}, {"site": "O4", "mean": -1.94, "tensor": [[-1.64, -0.66, 1.23], [-0.61, -1.39, 0.51], [1.52, 0.57, -2.8]]}, {"site": "O5", "mean": -1.78, "tensor": [[-1.67, 1.4, 1.25], [0.48, -1.64, -0.45], [0.8, -0.59, -2.02]]}, {"site": "O6", "mean": -1.46, "tensor": [[-1.09, -0.16, 0.34], [0.62, -1.65, -0.42], [0.71, -0.28, -1.63]]}, {"site": "O7", "mean": -1.67, "tensor": [[-2.09, 0.2, -0.28], [-0.32, -2.27, -0.04], [0.29, -0.3, -0.64]]}]}, "ground_state": {"method": "r²SCAN", "program": "dft", "energy_above_hull_meV_per_atom": 35, "magnetic_order": "antiferromagnetic", "kind_of_order_is_decided_in_this_method": false}, "notes_on_the_results": {"notes": ["Where the gap without exact exchange is narrow or closed, as it is here, HSE06's electronic permittivity can be far off.", "The remaining notes are on the crystal's structure and ground state.", "The crystal's relaxation began in space group R32 with 20 atoms in the primitive cell, and didn't keep that symmetry.", "The magnetic order is undecided, since the states that were compared may fill their orbitals differently.", "Against the structure on which the magnetic orders were first compared, the lowest one's relaxation shifts atoms by up to 0.25 Å.", "Without a U, the gap in r²SCAN of a compound with moments on an open d shell can be several times too narrow."]}, "run_times": {"this_property": ["HSE06 single point (40 atoms, 24 k-points, spin-polarised): 98 s on 16 vCPUs (Intel Xeon).", "HSE06 DFPT permittivity and Born charges with their ground state (40 atoms, 24 k-points, further k-points of its own for the field's response, spin-polarised): 26 min on 32 vCPUs (Intel Xeon).", "Together these used 14 vCPU-hours."]}}